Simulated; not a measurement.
{"material": "amorphous SiO₂/largely crystalline HfO₂ with an oxide layer of 50% Ca and 50% Y", "family": "dipole layers between amorphous silica and largely crystalline hafnia", "design": {"dopant": "Ca", "codopant": "Y", "share": 50}, "added_cations_1e14_per_cm2": {"Ca": 3.63, "Y": 3.63}, "method": "Learned potentials made this structure. NEP89 quenched the two films, and PET-MAD relaxed them, and then, with every mass set to 25 u, melted the middle of the stack at 5000 K, held it at 3200 K for 4.5 ps, cooled it to 1400 K in 9 ps and then to 100 K, and relaxed it. r²SCAN at 500 eV (PAW, Γ point, dipole correction) then relaxed it for up to 12 steps, towards 0.12 eV/Å. Atoms tagged 0 stayed where the potentials put them, and those tagged 2 moved as one body. The undoped stacks' and crystalline oxides' values were calculated beforehand in the DFT code, with the same PAW files. A threshold shift is the vacuum step of a blank, which is the same stack with a layer of HfO₂, less this stack's.", "check_against_measurements": "This method missed its check: for six elements, differences between mean shifts were 0.32 V off, where 0.25 was allowed and predicting no change gives 0.44. That supports a large change's direction, and not its size. The other quantities are unchecked. No measured shift was compared for Ca. Measured with Y alone, in other stacks: −0.14 V for 0.1 nm of its oxide, and −0.22 V for 0.7 nm (Zheng et al., IEEE Transactions on Electron Devices, 2022).", "limits": "There is no silicon channel, gate metal or fixed charge, and the layer was put at the interface by hand. The potentials have no explicit long-range electrostatics. PET-MAD's energies favour large dipoles more than r²SCAN's do, so it probably exaggerates differences between layers. The slab's free faces can set its gap. The melt's height is fixed by an assumed volume for each oxide, which the added thickness mostly repeats.", "note": "This is one small glass. Its step scatters from glass to glass by 0.6 to 1.2 V, depending on the layer, so only the mean of many is a prediction. A state's shares are as the DFT code divides it among the atoms, and another division would give other shares.", "zero_of_the_shifts": "The blank only adds HfO₂ to HfO₂, which should shift nothing, yet its vacuum step lies 0.26 ± 0.05 V from that of the stack with no layer, for an unknown cause. So the zero of these shifts is unsure by about that much, and those from the blank were mostly more negative than the measured ones.", "threshold_shift_of_all_cells_V": {"mean": -0.735, "standard_error": 0.08, "cells": 128, "mean_from_the_stack_with_no_layer": -0.47}, "r2SCAN": {"vacuum_step_hafnia_less_silica_eV": -1.846, "slab_gap_eV": 3.632, "highest_filled_state_shares": {"O": 0.95, "Si": 0.04, "Hf": 0.0, "Y": 0.0, "Ca": 0.02}, "lowest_empty_state_shares": {"O": 0.39, "Si": 0.0, "Hf": 0.6, "Y": 0.0, "Ca": 0.0}, "threshold_shift_V": -0.078, "largest_force_left_eV_per_angstrom": 0.109, "dopants": {"Ca": {"effective_coordination_number": 4.49, "oxygen_bond_angstrom": 2.312, "share_of_its_oxygens_on_Si": 0.44, "share_of_its_oxygens_on_Hf": 0.5}, "Y": {"effective_coordination_number": 5.55, "oxygen_bond_angstrom": 2.252, "share_of_its_oxygens_on_Si": 0.5, "share_of_its_oxygens_on_Hf": 0.55}}, "Si_O_Si_bridges": 42, "oxygens_on_one_Si": 12, "O_O_bonds": 0}, "structure_from_the_learned_potentials": {"cell_angstrom": [10.5, 10.5, 29.0], "elements": "O O O O O Si O Si O O O O Si O Si O Si O Si O O O O Si O Si Si Si O Si O O O Si O Si Si O Si Si O O Si O O Si O Si O O O O O O O Si Si O O O O Si O O O O O O Si O O Si O O O O Hf O Hf Hf Hf Hf O O O O O O O Hf O O O O O O Hf O Hf Hf O O O O O O Hf O O O O Hf O Hf O O O Hf O Hf O O O O Hf O O O O O Hf Hf Hf O O Hf Hf O O Hf O Hf Hf Hf Y O O O Ca Ca Y Ca O O O O O Y Y O Ca O", "tags": "111010001010100110011111111010010001111111010010001100111010000001000010112111222221212221211121221211112122112121212222221122122212111112112112111111111111111111", "positions_angstrom": [[4.213, 1.955, 10.25], [2.383, 7.778, 10.042], [6.964, 4.617, 13.935], [7.817, 4.798, 8.08], [2.302, 3.024, 15.068], [1.522, 1.25, 6.33], [5.402, 3.393, 7.823], [4.64, 0.647, 6.461], [7.039, 1.578, 14.158], [2.52, 8.545, 5.509], [4.141, 4.588, 9.868], [1.077, 5.396, 6.81], [4.562, 0.471, 9.596], [9.558, 6.74, 8.041], [8.636, 4.002, 6.924], [9.296, 1.138, 9.22], [3.342, 6.597, 14.017], [3.071, 0.876, 6.215], [10.462, 2.067, 8.683], [9.9, 9.135, 14.175], [6.416, 6.423, 12.265], [7.782, 6.784, 10.021], [4.258, 7.739, 14.7], [10.151, 5.088, 11.429], [1.503, 1.667, 12.852], [1.649, 7.428, 11.43], [9.701, 9.144, 12.566], [1.106, 8.886, 6.227], [9.005, 5.878, 12.273], [4.436, 5.568, 5.828], [0.708, 10.421, 5.767], [0.844, 2.536, 10.099], [4.964, 9.688, 5.827], [10.241, 6.297, 6.622], [1.336, 2.779, 5.724], [5.532, 1.309, 14.727], [5.842, 4.956, 12.864], [5.465, 2.439, 15.997], [4.143, 3.38, 10.958], [1.296, 2.776, 11.632], [4.453, 5.407, 13.612], [9.509, 4.85, 9.974], [2.011, 4.146, 6.356], [0.466, 8.507, 11.781], [1.316, 8.785, 7.853], [4.153, 4.334, 8.308], [2.734, 3.542, 11.732], [5.995, 3.208, 6.299], [0.04, 7.7, 5.844], [4.352, 5.691, 7.449], [0.952, 5.993, 11.232], [9.31, 0.172, 12.256], [7.597, 3.036, 6.193], [9.241, 5.176, 5.955], [3.132, 10.154, 9.487], [2.553, 1.679, 14.187], [7.86, 6.851, 11.64], [9.753, 3.099, 7.665], [8.289, 8.346, 12.114], [5.626, 4.54, 5.434], [3.855, 8.33, 7.748], [4.02, 8.399, 6.118], [4.667, 7.1, 5.382], [5.421, 1.825, 5.695], [1.115, 1.322, 7.874], [5.74, 10.324, 10.415], [2.792, 3.655, 7.709], [5.012, 0.698, 8.045], [2.661, 8.774, 8.771], [3.067, 4.83, 5.314], [5.46, 3.763, 11.856], [8.626, 5.834, 9.01], [9.352, 2.984, 19.468], [3.793, 0.347, 17.918], [2.152, 2.011, 23.684], [5.78, 5.499, 16.204], [10.211, 8.838, 16.174], [5.515, 0.43, 20.002], [7.402, 8.409, 23.257], [2.15, 5.823, 22.162], [0.401, 8.41, 23.26], [0.402, 3.159, 23.26], [7.402, 6.936, 21.869], [9.09, 10.494, 19.937], [0.401, 9.661, 21.675], [1.575, 8.2, 16.442], [0.402, 1.688, 21.87], [5.653, 7.264, 23.684], [0.402, 4.411, 21.677], [3.921, 9.438, 19.534], [9.149, 9.703, 23.631], [7.673, 7.838, 18.63], [9.036, 7.23, 16.159], [3.552, 5.524, 17.927], [9.15, 2.011, 23.683], [9.238, 5.563, 19.99], [3.902, 8.409, 23.261], [7.4, 1.686, 21.869], [5.623, 1.528, 18.12], [5.651, 5.823, 22.162], [5.654, 5.441, 19.998], [2.175, 3.084, 19.887], [0.746, 3.009, 17.716], [9.356, 2.873, 15.783], [2.151, 7.262, 23.686], [2.096, 8.371, 19.654], [5.65, 0.574, 22.159], [9.151, 7.262, 23.685], [2.193, 0.391, 20.039], [5.52, 8.375, 19.87], [3.899, 4.409, 21.678], [0.452, 9.696, 19.596], [7.401, 9.66, 21.674], [2.139, 7.026, 18.157], [3.899, 9.659, 21.676], [3.806, 2.948, 17.901], [2.149, 9.704, 23.634], [2.151, 0.574, 22.16], [0.402, 6.937, 21.87], [9.151, 0.574, 22.158], [5.651, 2.013, 23.684], [5.651, 4.455, 23.636], [5.708, 3.01, 19.546], [3.857, 8.166, 17.826], [7.401, 3.158, 23.26], [3.902, 1.687, 21.871], [2.123, 5.649, 19.997], [3.901, 6.935, 21.873], [7.399, 4.41, 21.676], [2.148, 4.454, 23.637], [7.514, 3.973, 19.537], [9.152, 5.823, 22.161], [7.17, 9.53, 19.543], [7.509, 2.491, 17.828], [6.806, 10.466, 17.868], [2.244, 1.713, 18.431], [3.944, 4.291, 19.561], [9.151, 4.452, 23.633], [0.602, 0.492, 18.05], [9.494, 1.832, 17.598], [5.652, 9.704, 23.633], [0.505, 4.286, 19.516], [9.082, 6.606, 18.141], [3.901, 3.158, 23.261], [9.122, 1.094, 14.284], [5.358, 10.333, 15.297], [0.091, 3.754, 12.245], [2.412, 5.8, 15.075], [5.659, 6.773, 18.224], [7.87, 0.177, 10.435], [3.508, 9.416, 15.97], [0.659, 4.382, 15.772], [4.187, 1.689, 13.809], [2.639, 7.251, 12.703], [10.314, 8.293, 18.308], [0.493, 5.637, 17.863], [9.298, 0.198, 16.279], [3.939, 4.325, 16.036], [7.261, 3.836, 15.946], [7.781, 5.065, 17.853], [6.429, 7.078, 14.812], [2.162, 0.378, 15.053]]}, "structure_after_r2SCAN": {"cell_angstrom": [10.5, 10.5, 29.0], "elements": "O O O O O Si O Si O O O O Si O Si O Si O Si O O O O Si O Si Si Si O Si O O O Si O Si Si O Si Si O O Si O O Si O Si O O O O O O O Si Si O O O O Si O O O O O O Si O O Si O O O O Hf O Hf Hf Hf Hf O O O O O O O Hf O O O O O O Hf O Hf Hf O O O O O O Hf O O O O Hf O Hf O O O Hf O Hf O O O O Hf O O O O O Hf Hf Hf O O Hf Hf O O Hf O Hf Hf Hf Y O O O Ca Ca Y Ca O O O O O Y Y O Ca O", "tags": "111010001010100110011111111010010001111111010010001100111010000001000010112111222221212221211121221211112122112121212222221122122212111112112112111111111111111111", "positions_angstrom": [[4.104, 1.972, 10.21], [2.336, 7.794, 10.035], [6.785, 4.794, 13.86], [7.817, 4.798, 8.08], [1.933, 2.961, 14.939], [1.522, 1.25, 6.33], [5.402, 3.393, 7.823], [4.64, 0.647, 6.461], [6.66, 1.642, 14.021], [2.52, 8.545, 5.509], [4.094, 4.598, 9.865], [1.077, 5.396, 6.81], [4.506, 0.496, 9.588], [9.558, 6.74, 8.041], [8.636, 4.002, 6.924], [9.31, 1.106, 9.18], [3.141, 6.623, 13.919], [3.071, 0.876, 6.215], [10.462, 2.067, 8.683], [9.662, 9.187, 14.023], [6.246, 6.474, 12.097], [7.721, 6.796, 9.942], [4.068, 7.664, 14.731], [10.062, 5.169, 11.457], [1.28, 1.631, 12.677], [1.526, 7.548, 11.397], [9.528, 9.224, 12.414], [1.106, 8.886, 6.227], [8.857, 5.934, 12.244], [4.436, 5.568, 5.828], [0.708, 10.421, 5.767], [0.765, 2.639, 10.049], [4.964, 9.688, 5.827], [10.241, 6.297, 6.622], [1.336, 2.779, 5.724], [5.159, 1.294, 14.56], [5.668, 5.04, 12.754], [5.056, 2.408, 15.834], [4.037, 3.38, 10.945], [1.175, 2.836, 11.582], [4.233, 5.468, 13.409], [9.485, 4.874, 9.99], [2.011, 4.146, 6.356], [0.322, 8.633, 11.642], [1.316, 8.785, 7.853], [4.153, 4.334, 8.308], [2.623, 3.569, 11.708], [5.995, 3.208, 6.299], [0.04, 7.7, 5.844], [4.352, 5.691, 7.449], [0.847, 6.094, 11.298], [9.084, 0.236, 12.106], [7.597, 3.036, 6.193], [9.241, 5.176, 5.955], [3.094, 10.167, 9.462], [2.23, 1.633, 14.048], [7.721, 6.888, 11.556], [9.753, 3.099, 7.665], [8.146, 8.397, 11.959], [5.626, 4.54, 5.434], [3.855, 8.33, 7.748], [4.02, 8.399, 6.118], [4.667, 7.1, 5.382], [5.421, 1.825, 5.695], [1.115, 1.322, 7.874], [5.655, 10.347, 10.438], [2.792, 3.655, 7.709], [5.012, 0.698, 8.045], [2.661, 8.774, 8.771], [3.067, 4.83, 5.314], [5.351, 3.744, 11.854], [8.626, 5.834, 9.01], [8.941, 2.976, 19.287], [3.356, 0.318, 17.7], [1.697, 2.027, 23.447], [5.406, 5.402, 16.068], [9.806, 8.858, 16.01], [5.083, 0.438, 19.778], [6.946, 8.425, 23.02], [1.695, 5.839, 21.925], [-0.054, 8.426, 23.023], [-0.054, 3.175, 23.022], [6.947, 6.952, 21.632], [8.647, 10.515, 19.662], [-0.054, 9.677, 21.438], [1.16, 8.177, 16.247], [-0.053, 1.704, 21.632], [5.197, 7.28, 23.446], [-0.053, 4.426, 21.44], [3.476, 9.429, 19.321], [8.694, 9.719, 23.394], [7.238, 7.801, 18.433], [8.554, 7.294, 15.935], [3.102, 5.492, 17.715], [8.695, 2.027, 23.446], [8.806, 5.575, 19.762], [3.447, 8.425, 23.023], [6.945, 1.702, 21.632], [5.188, 1.503, 17.914], [5.195, 5.838, 21.924], [5.198, 5.447, 19.774], [1.742, 3.087, 19.666], [0.316, 2.99, 17.519], [8.974, 2.828, 15.607], [1.696, 7.278, 23.448], [1.648, 8.38, 19.445], [5.195, 0.589, 21.922], [8.696, 7.278, 23.448], [1.741, 0.404, 19.811], [5.082, 8.377, 19.666], [3.444, 4.425, 21.441], [0.018, 9.693, 19.366], [6.946, 9.676, 21.436], [1.696, 7.016, 17.954], [3.444, 9.675, 21.439], [3.394, 2.912, 17.708], [1.694, 9.72, 23.396], [1.695, 0.59, 21.923], [-0.054, 6.953, 21.633], [8.696, 0.59, 21.921], [5.196, 2.029, 23.447], [5.195, 4.47, 23.398], [5.288, 3.019, 19.319], [3.416, 8.135, 17.66], [6.946, 3.174, 23.023], [3.446, 1.703, 21.633], [1.655, 5.668, 19.766], [3.446, 6.951, 21.636], [6.944, 4.426, 21.439], [1.693, 4.47, 23.399], [7.107, 3.944, 19.323], [8.696, 5.839, 21.924], [6.731, 9.508, 19.306], [7.106, 2.413, 17.666], [6.31, 10.392, 17.625], [1.816, 1.711, 18.203], [3.524, 4.275, 19.336], [8.695, 4.468, 23.396], [0.202, 0.434, 17.784], [9.084, 1.796, 17.419], [5.196, 9.72, 23.396], [0.078, 4.283, 19.286], [8.646, 6.582, 17.915], [3.446, 3.174, 23.024], [8.708, 1.084, 14.121], [4.986, 10.32, 15.106], [0.006, 3.829, 12.253], [2.13, 5.766, 14.85], [5.209, 6.767, 18.01], [7.788, 0.059, 10.172], [3.155, 9.38, 15.8], [0.28, 4.349, 15.506], [3.844, 1.69, 13.637], [2.479, 7.472, 12.7], [9.883, 8.253, 18.119], [0.051, 5.62, 17.602], [8.838, 0.176, 16.102], [3.564, 4.292, 15.851], [6.872, 3.756, 15.768], [7.415, 5.002, 17.627], [6.272, 7.039, 14.796], [1.825, 0.324, 14.878]]}, "run_times": ["melt and quench of 2 cells with the learned potential PET-MAD, 64 runs (162 atoms): 2,284 to 5,014 s each on 4 vCPUs (AMD EPYC, Intel Xeon).", "r²SCAN relaxation, 128 runs (162 atoms): 101 to 951 s each on 16 vCPUs (AMD EPYC, Intel Xeon).", "HSE06 single point, 4 runs (162 atoms): 421 to 576 s each on 16 vCPUs (AMD EPYC)."]}